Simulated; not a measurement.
{"conductor": "Cu (fcc)", "boundary": "Σ3 (112)[1-10] symmetric tilt boundary", "disorientation_deg": 60.0, "guest": "Cl", "series": ["The resistance that guests add to the Σ3 (112)[1-10] symmetric tilt boundary of Cu (fcc)", "The resistance that Cl adds to conductors' grain boundaries"], "method": "Landauer transmission at zero bias between two semi-infinite perfect crystals, from plane-wave PAW DFT in our DFT code, in r²SCAN, PBEsol and LAK (the meta-GGA of Lebeda, Aschebrock and Kümmel), all on one structure. The junction's potential comes from a slab of 79 atoms, with about 15 Å or more of each crystal, k-points that span 38 Å or more, a Gaussian smearing of 0.1 eV and no search for lower electronic states. Each crystal's potential comes from a bulk run of its own. The plane waves fade out smoothly around 450 eV in r²SCAN, 390 eV in PBEsol and 570 eV in LAK. The conductance per area, G, is averaged over the electrons' energies at 300 K, with the atoms at rest, and is summed over 471 inequivalent k-points in r²SCAN, which the program refined. With G₁ and G₂ the perfect crystals' ballistic conductances, the specific resistance is 1/G − (1/G₁ + 1/G₂)/2, a formula that takes the arriving electrons' directions to be randomised. 1 fΩ m² is 10⁻¹⁵ Ω m². Those sizes and methods are of the cell with 6.39 guests per nm². The clean boundary has the same cutoffs, in its own repeat.", "structure_found_by": "The clean boundary is flat, ordered and at 0 K. 1,000 trials on interatomic potentials, ranked by the learned potential PET-MAD, proposed its forms. r²SCAN relaxed the best in a periodic bicrystal, whose boundaries are about 21 Å apart, and this is the lowest that ended soundly, or the simplest that ties with it. It was then set between two perfect crystals at r²SCAN's lattice, which were held at the offset of that bicrystal's grains, and r²SCAN relaxed the 27 Å between them again, in a slab with about 7 Å or more of each. At 1.6 guests per nm², a learned potential proposed the guest's sites, r²SCAN relaxed 8 of them, and the lowest sound one was taken. Each denser cell starts from that site in a smaller repeat, with no new search, so it needn't be the lowest form at its coverage, and whether it would form wasn't calculated. Every cell was relaxed as a bicrystal with guests at one of its two boundaries, whose grains could part and slide, and then between perfect crystals as the clean one was. The guests are an ordered array, and not a random one. The dilute guest had no moment over 0.1 μB, so no cell has spin.", "tests": "On 15 ordered grain boundaries in 11 conductors, 25 Å of each crystal in the slab changed the resistance by at most 0.5%. Relaxing a region about 10 Å thicker around each of those boundaries changed its resistance by at most 2%. As a second code, SIESTA with TBtrans repeated 200 of our smaller ordered boundaries in PBEsol, on the same structures and by the same formula. Of those, 95 had a guest, and 183 were drawn at random. It gave no result on 2 more. Our DFT code's whole resistance differed from SIESTA's by a median 1.3%, and by at most 20%. In seven null tests, in which the guest was the host's own atom in a shaken supercell, the resistance came within 1.5% of the clean boundary's, and our margin for a real change is twice that. Without the refined run, what the guests add in the main method moved by a median 0.2% of the clean boundary's resistance, and by at most 3%, in 51 cells of 19 cases. A null test at copper's coherent twin was then 3.6% off, so without that run the margin is 7% at a boundary that reflects under a tenth.", "lab_check": "We found no usable measurement of what a known amount of an impurity adds to a boundary's resistance. On elemental metals' clean boundaries this method missed its lab check, as in earlier studies, since real polycrystals resisted up to several times as much.", "the_dilute_site": {"about": "In r²SCAN, PBEsol and RPBE, on r²SCAN's structures, scaled to each method's lattice, at a fixed length and at 0 K. A negative energy favours the boundary over the guest's lowest site in the bulk. In 20 tests, twice the area moved such an energy by about 0.04 eV on average (3 to 6% of the mean size), and by 0.2 eV at most. The lab check above isn't of these energies.", "sort": "in place of Cu", "distance_from_the_boundary's_plane_A": 0.21, "segregation_energy_eV": {"r²SCAN": -0.67, "PBEsol": -0.52, "RPBE": -0.55}}, "by_coverage": [{"guests_per_nm2": 1.6, "guests'_spacing_along_their_rows_and_between_those_A": [8.0, 7.8], "doubts": ["Some of these results are doubtful; see the notes after them."], "results": {"r²SCAN": {"specific_resistance_fOhm_m2": 0.357, "conductance_per_fOhm_m2": 0.8035, "perfect_crystal's_ballistic_conductance_per_fOhm_m2": 1.13, "percent_of_channels_reflected": 28.7, "program's_estimate_of_the_k_sum's_error_in_the_conductance_percent": 0.4}, "PBEsol": {"specific_resistance_fOhm_m2": 0.347, "conductance_per_fOhm_m2": 0.81, "perfect_crystal's_ballistic_conductance_per_fOhm_m2": 1.13, "percent_of_channels_reflected": 28.1, "program's_estimate_of_the_k_sum's_error_in_the_conductance_percent": 0.4}, "LAK": {"specific_resistance_fOhm_m2": 0.367, "conductance_per_fOhm_m2": 0.7959, "perfect_crystal's_ballistic_conductance_per_fOhm_m2": 1.12, "percent_of_channels_reflected": 29.2, "program's_estimate_of_the_k_sum's_error_in_the_conductance_percent": 0.3}}, "clean_boundary's_specific_resistance_fOhm_m2": {"r²SCAN": 0.105, "PBEsol": 0.104, "LAK": 0.109}, "added_resistance_fOhm_m2": {"r²SCAN": 0.252, "PBEsol": 0.243, "LAK": 0.258}, "added_as_percent_of_the_clean": {"r²SCAN": 240, "PBEsol": 234, "LAK": 236}, "agreement": "All 3 methods with a value have it raise the resistance, by 234% to 240%.", "in_r²SCAN": {"guest's_neighbours_within_1.25_times_its_shortest_bonds_A": {"Cu": [2.4, 2.4, 2.44, 2.62, 2.64, 2.64, 2.74, 2.75, 2.89, 2.89]}, "widening_over_the_clean_boundary_A": 0.22, "grains'_slide_from_the_start_A": 0.14, "largest_change_in_a_distance_under_3.5_A_from_the_start_A": 0.08, "guest's_Bader_charge_e": -0.61}, "notes_on_the_results": {"doubts": ["In r²SCAN and PBEsol and LAK this cell or the clean one lacks the second, refined self-consistent run, so their difference is less sure."]}}, {"guests_per_nm2": 3.19, "guests'_spacing_along_their_rows_and_between_those_A": [5.1, 6.2], "doubts": ["Some of these results are doubtful; see the notes after them."], "results": {"r²SCAN": {"specific_resistance_fOhm_m2": 0.735, "conductance_per_fOhm_m2": 0.6167, "perfect_crystal's_ballistic_conductance_per_fOhm_m2": 1.13, "percent_of_channels_reflected": 45.3, "program's_estimate_of_the_k_sum's_error_in_the_conductance_percent": 0.6}, "PBEsol": {"specific_resistance_fOhm_m2": 0.69, "conductance_per_fOhm_m2": 0.6344, "perfect_crystal's_ballistic_conductance_per_fOhm_m2": 1.13, "percent_of_channels_reflected": 43.8, "program's_estimate_of_the_k_sum's_error_in_the_conductance_percent": 0.6}, "LAK": {"specific_resistance_fOhm_m2": 0.764, "conductance_per_fOhm_m2": 0.6049, "perfect_crystal's_ballistic_conductance_per_fOhm_m2": 1.12, "percent_of_channels_reflected": 46.2, "program's_estimate_of_the_k_sum's_error_in_the_conductance_percent": 0.5}}, "clean_boundary's_specific_resistance_fOhm_m2": {"r²SCAN": 0.105, "PBEsol": 0.104, "LAK": 0.109}, "added_resistance_fOhm_m2": {"r²SCAN": 0.63, "PBEsol": 0.586, "LAK": 0.655}, "added_as_percent_of_the_clean": {"r²SCAN": 600, "PBEsol": 564, "LAK": 600}, "agreement": "All 3 methods with a value have it raise the resistance, by 564% to 600%.", "in_r²SCAN": {"guest's_neighbours_within_1.25_times_its_shortest_bonds_A": {"Cu": [2.35, 2.36, 2.36, 2.63, 2.64, 2.79, 2.84, 2.84]}, "widening_over_the_clean_boundary_A": 0.45, "grains'_slide_from_the_start_A": 0.28, "largest_change_in_a_distance_under_3.5_A_from_the_start_A": 0.49, "guest's_Bader_charge_e": -0.6}, "notes_on_the_results": {"doubts": ["In r²SCAN and PBEsol and LAK this cell or the clean one lacks the second, refined self-consistent run, so their difference is less sure."]}}, {"guests_per_nm2": 6.39, "guests'_spacing_along_their_rows_and_between_those_A": [2.5, 6.2], "doubts": ["Some of these results are doubtful; see the notes after them."], "results": {"r²SCAN": {"specific_resistance_fOhm_m2": 0.997, "conductance_per_fOhm_m2": 0.5306, "perfect_crystal's_ballistic_conductance_per_fOhm_m2": 1.13, "percent_of_channels_reflected": 52.9, "program's_estimate_of_the_k_sum's_error_in_the_conductance_percent": 0.5}, "PBEsol": {"specific_resistance_fOhm_m2": 0.905, "conductance_per_fOhm_m2": 0.5587, "perfect_crystal's_ballistic_conductance_per_fOhm_m2": 1.13, "percent_of_channels_reflected": 50.5, "program's_estimate_of_the_k_sum's_error_in_the_conductance_percent": 0.5}, "LAK": {"specific_resistance_fOhm_m2": 1.07, "conductance_per_fOhm_m2": 0.5109, "perfect_crystal's_ballistic_conductance_per_fOhm_m2": 1.12, "percent_of_channels_reflected": 54.6, "program's_estimate_of_the_k_sum's_error_in_the_conductance_percent": 0.6}}, "clean_boundary's_specific_resistance_fOhm_m2": {"r²SCAN": 0.105, "PBEsol": 0.104, "LAK": 0.109}, "added_resistance_fOhm_m2": {"r²SCAN": 0.892, "PBEsol": 0.801, "LAK": 0.959}, "added_as_percent_of_the_clean": {"r²SCAN": 850, "PBEsol": 770, "LAK": 879}, "agreement": "All 3 methods with a value have it raise the resistance, by 770% to 879%.", "in_r²SCAN": {"guest's_neighbours_within_1.25_times_its_shortest_bonds_A": {"Cu": [2.33, 2.38, 2.39, 2.86, 2.86], "Cl": [2.53, 2.53]}, "widening_over_the_clean_boundary_A": 0.59, "grains'_slide_from_the_start_A": 0.05, "largest_change_in_a_distance_under_3.5_A_from_the_start_A": 1.2, "guest's_Bader_charge_e": -0.49}, "notes_on_the_results": {"doubts": ["From its start at the searched site the grains slid by 0.1 Å, and neighbours' distances changed by up to 1.2 Å. So the boundary has changed its form, and the added resistance includes that.", "In r²SCAN and PBEsol and LAK this cell or the clean one lacks the second, refined self-consistent run, so their difference is less sure."]}}], "the_boundary": {"about": "In r²SCAN, for the clean boundary in the periodic bicrystal. A bond joins atoms within 3.05 Å. An atom is disturbed if its neighbours lie, as a root mean square, over a tenth of the shortest bond from their places in either grain.", "lattice_constants_A": [3.576, 3.576, 3.576], "energy_J_m2": 0.663, "excess_volume_A3_per_A2": 0.1, "repeat's_area_A2": 15.7, "the_boundary's_plane_is": "no mirror or glide plane", "disturbed_atoms_per_nm2": 57.5, "net_bonds_missing_per_nm2": 6.4, "shortest_distances_A": {"bicrystal": {"Cu–Cu": 2.41}, "bulk": {"Cu–Cu": 2.53}}}, "structure_at_6.39_guests_per_nm2": {"guest's_place_among_the_atoms_between_counted_from_0": 18, "repeat_in_the_plane_A": [[2.5284, 0.0, 0.0], [0.0, 6.1932, 0.0]], "lower_crystal": {"fills_the_heights_below_A": 7.471, "vectors_A": [[-2.5284, 0.0, 0.0], [0.0, -6.1932, 0.0], [1.2642, -2.0644, 0.7299]], "atoms_A": [["Cu", -0.022, 2.592, 10.756]]}, "atoms_between_A": [["Cu", 2.506, 4.659, 7.836], ["Cu", 1.242, 2.599, 8.564], ["Cu", 2.506, 0.537, 9.291], ["Cu", 1.242, 4.666, 10.025], ["Cu", 2.506, 2.603, 10.749], ["Cu", 1.242, 0.54, 11.479], ["Cu", 2.506, 4.673, 12.211], ["Cu", 1.242, 2.61, 12.934], ["Cu", 2.506, 0.55, 13.669], ["Cu", 1.242, 4.682, 14.396], ["Cu", 2.507, 2.618, 15.117], ["Cu", 1.242, 0.556, 15.865], ["Cu", 2.507, 4.69, 16.575], ["Cu", 1.243, 2.614, 17.293], ["Cu", 2.507, 0.54, 18.097], ["Cu", 1.243, 4.69, 18.736], ["Cu", 2.507, 2.586, 19.42], ["Cu", 1.243, 0.541, 20.313], ["Cl", 2.508, 3.591, 21.518], ["Cu", 2.507, 5.837, 22.293], ["Cu", 1.243, 1.566, 23.099], ["Cu", 2.508, 3.664, 23.912], ["Cu", 1.243, 5.74, 24.538], ["Cu", 2.508, 1.62, 25.295], ["Cu", 1.244, 3.698, 26.045], ["Cu", 2.508, 5.765, 26.752], ["Cu", 1.244, 1.626, 27.488], ["Cu", 2.508, 3.69, 28.22], ["Cu", 1.244, 5.751, 28.945], ["Cu", 2.508, 1.621, 29.675], ["Cu", 1.244, 3.684, 30.406], ["Cu", 2.508, 5.748, 31.133], ["Cu", 1.244, 1.617, 31.864], ["Cu", 2.508, 3.681, 32.59], ["Cu", 1.244, 5.744, 33.321], ["Cu", 2.508, 1.614, 34.049], ["Cu", 1.244, 3.675, 34.778]], "upper_crystal": {"fills_the_heights_above_A": 35.141, "vectors_A": [[2.5284, 0.0, 0.0], [0.0, 6.1932, 0.0], [-1.2642, 2.0644, 0.7299]], "atoms_A": [["Cu", -0.02, 3.674, 32.587]]}}, "run_times": ["r²SCAN relaxation between two leads, in our DFT code (57 atoms): 13 s on one H200.", "r²SCAN relaxation of a bicrystal and its third vector, in our DFT code, 4 runs (116 to 232 atoms): 184 to 1,035 s each on 32 vCPUs (AMD EPYC, Intel Xeon).", "r²SCAN relaxation between two leads, in our DFT code, 3 runs (57 to 228 atoms): 159 to 428 s each on 32 vCPUs (AMD EPYC, Intel Xeon).", "r²SCAN transmission in our DFT code, 2 runs (79 to 316 atoms): 39 to 242 s each on one H100.", "PBEsol transmission in our DFT code, 2 runs (79 to 316 atoms): 36 to 233 s each on one H100.", "LAK transmission in our DFT code, 2 runs (79 to 316 atoms): 43 to 338 s each on one H100.", "r²SCAN transmission in our DFT code, 2 runs (79 to 158 atoms): 612 to 1,792 s each on 32 vCPUs (AMD EPYC 9755).", "PBEsol transmission in our DFT code, 2 runs (79 to 158 atoms): 391 to 1,302 s each on 32 vCPUs (AMD EPYC, AMD EPYC 9755).", "LAK transmission in our DFT code, 2 runs (79 to 158 atoms): 373 to 1,057 s each on 32 vCPUs (AMD EPYC).", "r²SCAN relaxation of a bicrystal and its third vector, in our DFT code, 2 runs (58 atoms): 71 to 354 s each on 16 vCPUs (AMD EPYC, Intel Xeon)."]}